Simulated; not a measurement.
{"material": "6 layers of MoS₂, stacked as AbA BcB AbA CaC AbA BcB", "series": ["6 layers of MoS₂: the stacking changes"], "method": "Plane-wave PAW DFT in VASP, with static nuclei and a dipole correction, for a free-standing stack. It's relaxed in r²SCAN+rVV10 at 380 eV and 12×12 k-points, and again in each of rev-vdW-DF2, optB86b-vdW and LDA, on that method's own lattice. The lattice is the lone layer's. HSE06-D3(BJ) gives single points on the r²SCAN+rVV10 structures, at 350 eV and 6×6 k-points. Levels are generalised Kohn–Sham ones, on the mesh and the lines of symmetry, or for HSE06 on its mesh and at the main method's edges and valleys. Spin–orbit coupling is left out unless it's named, and starts with spin were tried in r²SCAN+rVV10. Each layer's type of structure is assumed, and it may never have been made in that form. The stacking is chosen, and keeps its threefold symmetry. It needn't be the lowest. The FFT grids are set by hand, so that compared runs share them, and VASP warns wherever one is under its accurate size.", "definitions": "A stacking's letters are its planes' sites from the bottom, with capitals for the anions and a space between layers. Two layers are parallel if the sites run the same way from the first plane of each to its second. The binding energy is against the layers alone on the same lattice, per area of one interface, and a spacing is between the facing planes of atoms. The potential's step is the electrostatic potential in the vacuum above less that below, and so is positive where the dipole points up. An electron's vacuum level is that much higher below than above. The polarisation is the dipole per area, which is ε₀ times the step. The moved electrons are those that cross the middle of a gap as the layers are put together.", "known_errors": ["Against measurements, r²SCAN+rVV10's mean absolute error, as a share of their mean, is 16% for the steps of BN's and four dichalcogenides' parallel stacks of 2 to 6 layers (chiefly Wang et al., arXiv:2108.07659, and Cao et al., arXiv:2407.20303; 14 values, mostly too low; 18% in changes between like cases, with 13 of 16 the right way; mark met); 0.3% for hexagonal layers' lattice constants, against their bulk crystals' (11 values, mostly too high; 2.2% in changes between like cases, with 53 of 53 the right way; mark met); 1.6% for the distances between layers' middles, against their bulk crystals' (13 values, mostly too high; 3.4% in changes between like cases, with 67 of 67 the right way; mark met). The marks are our own, and were set beforehand.", "r²SCAN+rVV10's steps are 10% off measured ones in bilayers and 20% in thicker stacks, for BN and dichalcogenides. It puts MoS₂'s above those of WS₂, MoSe₂ and WSe₂, where the one study of all four puts it lowest.", "The LDA has no long-range dispersion. Its binding energies in an early sample of bilayers differ from r²SCAN+rVV10's by 34% (144 cases, mostly below, and 50% at worst).", "Band edges and gaps weren't checked against measurements. These methods' gaps, HSE06's included, are usually under a free layer's quasiparticle gap."], "layers": [{"layer": "MoS₂", "structure": "trigonal prismatic (H)", "r²SCAN+rVV10": {"own_lattice_constant_A": 3.171, "strain_percent": 0.0, "size_of_its_own_step_V": 0.0}}], "each_layer_against_the_one_below": ["parallel", "parallel", "parallel", "parallel", "parallel"], "lattice_constant_A": {"r²SCAN+rVV10": 3.171, "rev-vdW-DF2": 3.163, "optB86b-vdW": 3.161, "LDA": 3.12}, "binding_energy_meV_per_A2": {"r²SCAN+rVV10": 22.18, "LDA": 12.56}, "spacings_from_the_bottom_A": {"r²SCAN+rVV10": [3.103, 3.095, 3.094, 3.096, 3.104], "rev-vdW-DF2": [3.016, 3.014, 3.015, 3.015, 3.016], "optB86b-vdW": [3.037, 3.035, 3.036, 3.036, 3.038], "LDA": [2.888, 2.897, 2.901, 2.899, 2.888]}, "potential's_step_mV": {"r²SCAN+rVV10": -54.2, "rev-vdW-DF2": -63.3, "optB86b-vdW": -59.1, "LDA": -86.2, "HSE06-D3(BJ)": -49.3}, "methods_agree_on_its_sign": "yes", "polarisation_pC_per_m": {"r²SCAN+rVV10": -0.48, "rev-vdW-DF2": -0.56, "optB86b-vdW": -0.523, "LDA": -0.763, "HSE06-D3(BJ)": -0.437}, "rise_of_the_mean_potential_at_the_atoms_from_each_layer_to_the_next_mV": {"r²SCAN+rVV10": [-45.5, 55.2, 55.5, -55.6, -62.3], "rev-vdW-DF2": [-51.4, 61.8, 62.3, -62.4, -71.7], "rev-vdW-DF2 with spin–orbit coupling": [-51.3, 61.7, 62.2, -62.3, -71.6], "optB86b-vdW": [-48.5, 57.9, 58.3, -58.4, -66.5], "LDA": [-66.6, 79.8, 80.8, -80.9, -96.6], "HSE06": [-42.3, 50.7, 50.9, -50.9, -56.7]}, "electrons_moved_up_across_each_gap_1e12_per_cm2": {"r²SCAN+rVV10": [1.69, -1.77, -1.79, 1.78, 1.82]}, "gap_eV": {"r²SCAN+rVV10": 1.056, "rev-vdW-DF2": 0.909, "rev-vdW-DF2 with spin–orbit coupling": 0.878, "optB86b-vdW": 0.945, "LDA": 0.763, "HSE06": 1.468}, "valence_and_conduction_edges_against_the_vacuum_above_eV": {"r²SCAN+rVV10": [-5.555, -4.499], "rev-vdW-DF2": [-5.568, -4.66], "rev-vdW-DF2 with spin–orbit coupling": [-5.565, -4.687], "optB86b-vdW": [-5.54, -4.595], "LDA": [-5.474, -4.711], "HSE06": [-5.788, -4.32]}, "their_places": {"r²SCAN+rVV10": ["Γ, with 7%, 32%, 32%, 18%, 9% and 2% on the layers from the bottom", "K, with 0%, 0%, 0%, 100%, 0% and 0% on the layers from the bottom"], "rev-vdW-DF2 with spin–orbit coupling": ["Γ, with 8%, 35%, 32%, 15%, 8% and 2% on the layers from the bottom", "0.56 of the way from Γ to K, with 3%, 8%, 24%, 41%, 20% and 4% on the layers from the bottom"], "HSE06": ["Γ, with 7%, 29%, 32%, 19%, 10% and 2% on the layers from the bottom", "K, with 0%, 0%, 0%, 100%, 0% and 0% on the layers from the bottom"]}, "r²SCAN+rVV10_structure": {"cell_A": [[2.7463, -1.5856, 0.0], [2.7463, 1.5856, 0.0], [0.0, 0.0, 49.0]], "fractional_positions": {"S": "0.0000 0.0000 0.1511; 0.0000 0.0000 0.2147; 0.3333 0.3333 0.2780; 0.3333 0.3333 0.3416; 0.0000 0.0000 0.4048; 0.0000 0.0000 0.4684; 0.6667 0.6667 0.5316; 0.6667 0.6667 0.5952; 0.0000 0.0000 0.6583; 0.0000 0.0000 0.7220; 0.3333 0.3333 0.7853; 0.3333 0.3333 0.8489", "Mo": "0.3333 0.3333 0.1829; 0.6667 0.6667 0.3098; 0.3333 0.3333 0.4366; 0.0000 0.0000 0.5634; 0.3333 0.3333 0.6901; 0.6667 0.6667 0.8171"}}, "run_times": ["r²SCAN+rVV10 relaxation in VASP, 3 runs (3 atoms): 91 to 181 s each on 8 vCPUs (AMD EPYC).", "r²SCAN+rVV10 relaxation in VASP (18 atoms): 890 s on 16 vCPUs (AMD EPYC).", "r²SCAN+rVV10 single point and bands in VASP (18 atoms): 586 s on 32 vCPUs (AMD EPYC).", "rev-vdW-DF2 relaxation in VASP, 2 runs (3 atoms): 71 to 110 s each on 8 vCPUs (AMD EPYC).", "rev-vdW-DF2 relaxation in VASP (18 atoms): 857 s on 16 vCPUs (AMD EPYC).", "rev-vdW-DF2 single point and bands in VASP (18 atoms): 227 s on 32 vCPUs (Intel Xeon).", "rev-vdW-DF2 single point and bands with spin–orbit coupling in VASP (18 atoms): 1,426 s on 32 vCPUs (AMD EPYC).", "optB86b-vdW relaxation in VASP, 2 runs (3 atoms): 59 to 67 s each on 8 vCPUs (AMD EPYC).", "optB86b-vdW relaxation in VASP (18 atoms): 583 s on 16 vCPUs (AMD EPYC).", "optB86b-vdW single point and bands in VASP (18 atoms): 299 s on 32 vCPUs (AMD EPYC).", "LDA relaxation in VASP, 2 runs (3 atoms): 29 to 36 s each on 8 vCPUs (AMD EPYC, Intel Xeon).", "LDA relaxation in VASP (18 atoms): 1,074 s on 16 vCPUs (AMD EPYC).", "LDA single point and bands in VASP (18 atoms): 212 s on 32 vCPUs (AMD EPYC).", "r²SCAN+rVV10 single points with spin in VASP (18 atoms): 1,709 s on 16 vCPUs (AMD EPYC).", "r²SCAN+rVV10 single points of the layers, together and alone, in VASP (18 atoms): 841 s on 16 vCPUs (AMD EPYC).", "HSE06-D3(BJ) single point in VASP (18 atoms): 1,744 s on 32 vCPUs (AMD EPYC)."]}